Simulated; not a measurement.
{"series": "the passivants of one bond (at Ge5–Ge6, one of the stack's own Ge–Ge bonds) in a stack of nitrided GeO₂ on Ge(001), by the passivant", "what_changes": "the passivant", "about": "These values are gathered from the members' own records, and the series may have further members that aren't given here. A pair of members is compared in the methods that have both. The methods disagree on it if two put it in opposite orders, each by more than any stated margin, and it's otherwise too close to tell if one is within that margin. Signs are counted likewise. A percentage is null where the mean size is within the margin. Agreement between methods doesn't show that they're right.", "quantities": [{"quantity": "the binding energy against the free atoms or radicals, in eV, with the Fermi level at mid-gap in Ge", "methods_and_checks": ["Plane-wave PAW DFT, with waves that fade out about a cutoff of 510 eV and end at 561, the one k-point (¼, ¼, ¼) and 0.01 eV of Gaussian smearing. The meta-GGA r²SCAN and the screened hybrid HSE06 each relaxed all the atoms, at a fixed lattice. The learned potential PET-MAD proposed the forms. Each defect is in its lowest held charge, and a group such as OH is whole unless a note says otherwise. A layer's band edges are calculated apart, in the same functional on a k-mesh, and lined up by the potential at its inner atoms. They are the bulk material's, and lack a thin layer's confinement, though a monolayer's are those of the lone sheet. A crystal's have r²SCAN's shift from spin–orbit coupling, which nothing else has, and a glass's lie in the tails of its bands. Against 10 measured activation energies of H₂'s reaction with dangling bonds and of the H's loss, with zero-point terms, HSE06 was 0.35 eV off on average (16% of their size). That missed our marks, but beat predicting no change between like cases. The others' mean misses were: HISS 0.36 eV (17%), r²SCAN 0.39 eV (18%). At the Si and Ge of a channel, its barriers counted from H₂ in the gas were on average 0.33 eV too low (21%), and its energies to free an H atom 0.48 eV too high (18%). Some of the measured barriers count from H₂ dissolved in the oxide, which could move that first error by 0.1 eV (6%) either way. Those are all in Si, SiGe, SiC or SiO₂, and no other material's, passivant's or step's energy was checked. r²SCAN's anharmonic X–H stretches were on average 2.6% from 12 measured ones, some of them on free surfaces. That failed our check, as it did no better between like cases than predicting no change. Against 10 measured levels of dangling bonds at Si and SiC under SiO₂, HSE06 was 0.58 eV off on average (28% of the gap). That failed our check, as it did no better between like cases than predicting no change. On Si its +1/0 levels were on average 0.31 eV too low (28%), and its 0/−1 levels 0.13 eV too high (12%). On SiC those of a C adatom over a second-layer C, which may not be the measured centre, were 2.01 eV too high (62%). Against 46 measured levels of main-group defects in bulk crystals, placed in the middle of such stacks' channels, HSE06 gave a value for 43, and was 0.13 eV off on average (7% of the gap). That missed our marks, but beat predicting no change between like cases. Against 24 measured levels of transition metals placed likewise, HSE06 was 0.18 eV off on average (13% of the gap). That passed our check. Against 9 measured levels in insulators, which are less surely assigned, HSE06 gave a value for 7, and was 0.54 eV off on average (8% of the insulator's calculated gap), mostly too low. That missed our marks, but beat predicting no change between like cases. Against 36 measured valence offsets at insulators, HSE06 was 0.73 eV off on average (36% of their size), mostly too low. That missed our marks, but beat predicting no change between like cases. HSE06's isotropic hyperfine couplings were a median of 22% from 9 measured ones. That missed our marks, but beat predicting no change between like cases."], "members": [{"member": "2 F", "note": "Bare: In HSE06's charge +1 the defect's rebonding has left Ge3 short of a bond, about 4 Å away and 0.8 Å into the Ge from interface 2, Ge(001) under nitrided GeO₂. In charge +1 an unpaired electron is centred there. A carrier on such an atom counts as staying at the defect, but the place given and the model of the images don't follow it there. With the passivant: In HSE06 these atoms have left their sites in the clean stack, by up to 1.5 Å: in charge +2, +1 and −2, Ge6. The energies and levels of such a charge include that rearrangement.", "HSE06": 6.84, "HISS": 7.04, "r²SCAN": 7.44}, {"member": "2 H", "note": "In HSE06's charge +4 the passivant has left the defect's own atoms, and bonds to N106 and O184. In HSE06's charge +3 the passivant has left the defect's own atoms, and bonds to N106 and O184. In HSE06's charge +2 the passivant has left the defect's own atoms, and bonds to N106 and O184. Bare: In HSE06's charge +1 the defect's rebonding has left Ge3 short of a bond, about 4 Å away and 0.8 Å into the Ge from interface 2, Ge(001) under nitrided GeO₂. In charge +1 an unpaired electron is centred there. A carrier on such an atom counts as staying at the defect, but the place given and the model of the images don't follow it there. ", "HSE06": 3.95, "HISS": 3.93, "r²SCAN": 4.14}, {"member": "F", "note": "At mid-gap HSE06 has the charge 0 when bare, and +1 with the passivant. In HSE06's charge −1 the passivant has left the defect's own atoms, and bonds to Ge7. Bare: In HSE06's charge +1 the defect's rebonding has left Ge3 short of a bond, about 4 Å away and 0.8 Å into the Ge from interface 2, Ge(001) under nitrided GeO₂. In charge +1 an unpaired electron is centred there. A carrier on such an atom counts as staying at the defect, but the place given and the model of the images don't follow it there. ", "HSE06": 3.07, "HISS": 3.11, "r²SCAN": 3.4}, {"member": "H", "note": "At mid-gap HSE06 has the charge 0 when bare, and +1 with the passivant. In HSE06's charge +1 the passivant has left the defect's own atoms, and bonds to N106. In HSE06's charge 0 the passivant has left the defect's own atoms, and bonds to O174. In HSE06's charge −1 the passivant has left the defect's own atoms, and bonds to O174. In HSE06's charge 0 and −1 the named bond is still whole, and another has broken. Bare: In HSE06's charge +1 the defect's rebonding has left Ge3 short of a bond, about 4 Å away and 0.8 Å into the Ge from interface 2, Ge(001) under nitrided GeO₂. In charge +1 an unpaired electron is centred there. A carrier on such an atom counts as staying at the defect, but the place given and the model of the images don't follow it there. ", "HSE06": 2.17, "HISS": 2.17, "r²SCAN": 2.22}, {"member": "NH", "note": "In HSE06's charge 0 the named bond is still whole, and another has broken. Bare: In HSE06's charge +1 the defect's rebonding has left Ge3 short of a bond, about 4 Å away and 0.8 Å into the Ge from interface 2, Ge(001) under nitrided GeO₂. In charge +1 an unpaired electron is centred there. A carrier on such an atom counts as staying at the defect, but the place given and the model of the images don't follow it there. With the passivant: In r²SCAN charge +1 lies 0.33 eV lower, by its relaxation alone, once the defect has moved to a site nearby, which isn't counted here. With the passivant: In HSE06's charge +2 the defect's rebonding has left Ge3 short of a bond, about 4 Å away and 1.1 Å into the Ge from interface 2, Ge(001) under nitrided GeO₂. A carrier on such an atom counts as staying at the defect, but the place given and the model of the images don't follow it there. ", "HSE06": 3.47, "HISS": 3.52, "r²SCAN": 3.59}, {"member": "O", "note": "In HSE06's charge 0 the named bond is still whole, and another has broken. Bare: In HSE06's charge +1 the defect's rebonding has left Ge3 short of a bond, about 4 Å away and 0.8 Å into the Ge from interface 2, Ge(001) under nitrided GeO₂. In charge +1 an unpaired electron is centred there. A carrier on such an atom counts as staying at the defect, but the place given and the model of the images don't follow it there. With the passivant: In HSE06's charge +2 the defect's rebonding has left Ge3 short of a bond, about 4 Å away and 1.1 Å into the Ge from interface 2, Ge(001) under nitrided GeO₂. A carrier on such an atom counts as staying at the defect, but the place given and the model of the images don't follow it there. ", "HSE06": 4.78, "HISS": 4.82, "r²SCAN": 5.1}], "agreement": {"margin": 0.05, "all methods": {"on_each_member's_sign": {"agree": 6, "disagree": 0}, "on_each_pair's_order": {"agree": 15, "disagree": 0}}, "HISS against HSE06": {"on_each_member's_sign": {"agree": 6, "disagree": 0}, "on_each_pair's_order": {"agree": 15, "disagree": 0}, "mean_difference": 0.0517, "mean_absolute_difference_as_percent_of_the_mean_size": 1.4, "mean_absolute_difference_in_changes_between_members_as_percent_of_their_mean_size": 4.3}, "r²SCAN against HSE06": {"on_each_member's_sign": {"agree": 6, "disagree": 0}, "on_each_pair's_order": {"agree": 15, "disagree": 0}, "mean_difference": 0.268, "mean_absolute_difference_as_percent_of_the_mean_size": 6.6, "mean_absolute_difference_in_changes_between_members_as_percent_of_their_mean_size": 12.1}}}, {"quantity": "the energy that passivation takes up, in eV, with atoms exchanged with their elements and the Fermi level at mid-gap in Ge", "methods_and_checks": ["Plane-wave PAW DFT, with waves that fade out about a cutoff of 510 eV and end at 561, the one k-point (¼, ¼, ¼) and 0.01 eV of Gaussian smearing. The meta-GGA r²SCAN and the screened hybrid HSE06 each relaxed all the atoms, at a fixed lattice. The learned potential PET-MAD proposed the forms. Each defect is in its lowest held charge, and a group such as OH is whole unless a note says otherwise. A layer's band edges are calculated apart, in the same functional on a k-mesh, and lined up by the potential at its inner atoms. They are the bulk material's, and lack a thin layer's confinement, though a monolayer's are those of the lone sheet. A crystal's have r²SCAN's shift from spin–orbit coupling, which nothing else has, and a glass's lie in the tails of its bands. Against 10 measured activation energies of H₂'s reaction with dangling bonds and of the H's loss, with zero-point terms, HSE06 was 0.35 eV off on average (16% of their size). That missed our marks, but beat predicting no change between like cases. The others' mean misses were: HISS 0.36 eV (17%), r²SCAN 0.39 eV (18%). At the Si and Ge of a channel, its barriers counted from H₂ in the gas were on average 0.33 eV too low (21%), and its energies to free an H atom 0.48 eV too high (18%). Some of the measured barriers count from H₂ dissolved in the oxide, which could move that first error by 0.1 eV (6%) either way. Those are all in Si, SiGe, SiC or SiO₂, and no other material's, passivant's or step's energy was checked. r²SCAN's anharmonic X–H stretches were on average 2.6% from 12 measured ones, some of them on free surfaces. That failed our check, as it did no better between like cases than predicting no change. Against 10 measured levels of dangling bonds at Si and SiC under SiO₂, HSE06 was 0.58 eV off on average (28% of the gap). That failed our check, as it did no better between like cases than predicting no change. On Si its +1/0 levels were on average 0.31 eV too low (28%), and its 0/−1 levels 0.13 eV too high (12%). On SiC those of a C adatom over a second-layer C, which may not be the measured centre, were 2.01 eV too high (62%). Against 46 measured levels of main-group defects in bulk crystals, placed in the middle of such stacks' channels, HSE06 gave a value for 43, and was 0.13 eV off on average (7% of the gap). That missed our marks, but beat predicting no change between like cases. Against 24 measured levels of transition metals placed likewise, HSE06 was 0.18 eV off on average (13% of the gap). That passed our check. Against 9 measured levels in insulators, which are less surely assigned, HSE06 gave a value for 7, and was 0.54 eV off on average (8% of the insulator's calculated gap), mostly too low. That missed our marks, but beat predicting no change between like cases. Against 36 measured valence offsets at insulators, HSE06 was 0.73 eV off on average (36% of their size), mostly too low. That missed our marks, but beat predicting no change between like cases. HSE06's isotropic hyperfine couplings were a median of 22% from 9 measured ones. That missed our marks, but beat predicting no change between like cases."], "members": [{"member": "2 F", "note": "Bare: In HSE06's charge +1 the defect's rebonding has left Ge3 short of a bond, about 4 Å away and 0.8 Å into the Ge from interface 2, Ge(001) under nitrided GeO₂. In charge +1 an unpaired electron is centred there. A carrier on such an atom counts as staying at the defect, but the place given and the model of the images don't follow it there. With the passivant: In HSE06 these atoms have left their sites in the clean stack, by up to 1.5 Å: in charge +2, +1 and −2, Ge6. The energies and levels of such a charge include that rearrangement.", "HSE06": -5.29, "HISS": -5.74, "r²SCAN": -5.73}, {"member": "2 H", "note": "In HSE06's charge +4 the passivant has left the defect's own atoms, and bonds to N106 and O184. In HSE06's charge +3 the passivant has left the defect's own atoms, and bonds to N106 and O184. In HSE06's charge +2 the passivant has left the defect's own atoms, and bonds to N106 and O184. Bare: In HSE06's charge +1 the defect's rebonding has left Ge3 short of a bond, about 4 Å away and 0.8 Å into the Ge from interface 2, Ge(001) under nitrided GeO₂. In charge +1 an unpaired electron is centred there. A carrier on such an atom counts as staying at the defect, but the place given and the model of the images don't follow it there. ", "HSE06": 0.58, "HISS": 0.6}, {"member": "F", "note": "At mid-gap HSE06 has the charge 0 when bare, and +1 with the passivant. In HSE06's charge −1 the passivant has left the defect's own atoms, and bonds to Ge7. Bare: In HSE06's charge +1 the defect's rebonding has left Ge3 short of a bond, about 4 Å away and 0.8 Å into the Ge from interface 2, Ge(001) under nitrided GeO₂. In charge +1 an unpaired electron is centred there. A carrier on such an atom counts as staying at the defect, but the place given and the model of the images don't follow it there. ", "HSE06": -2.3, "HISS": -2.46, "r²SCAN": -2.55}, {"member": "H", "note": "At mid-gap HSE06 has the charge 0 when bare, and +1 with the passivant. In HSE06's charge +1 the passivant has left the defect's own atoms, and bonds to N106. In HSE06's charge 0 the passivant has left the defect's own atoms, and bonds to O174. In HSE06's charge −1 the passivant has left the defect's own atoms, and bonds to O174. In HSE06's charge 0 and −1 the named bond is still whole, and another has broken. Bare: In HSE06's charge +1 the defect's rebonding has left Ge3 short of a bond, about 4 Å away and 0.8 Å into the Ge from interface 2, Ge(001) under nitrided GeO₂. In charge +1 an unpaired electron is centred there. A carrier on such an atom counts as staying at the defect, but the place given and the model of the images don't follow it there. ", "HSE06": 0.1, "HISS": 0.09, "r²SCAN": 0.11}, {"member": "NH", "note": "In HSE06's charge 0 the named bond is still whole, and another has broken. Bare: In HSE06's charge +1 the defect's rebonding has left Ge3 short of a bond, about 4 Å away and 0.8 Å into the Ge from interface 2, Ge(001) under nitrided GeO₂. In charge +1 an unpaired electron is centred there. A carrier on such an atom counts as staying at the defect, but the place given and the model of the images don't follow it there. With the passivant: In r²SCAN charge +1 lies 0.33 eV lower, by its relaxation alone, once the defect has moved to a site nearby, which isn't counted here. With the passivant: In HSE06's charge +2 the defect's rebonding has left Ge3 short of a bond, about 4 Å away and 1.1 Å into the Ge from interface 2, Ge(001) under nitrided GeO₂. A carrier on such an atom counts as staying at the defect, but the place given and the model of the images don't follow it there. ", "HSE06": 0.0, "r²SCAN": -0.13}, {"member": "O", "note": "In HSE06's charge 0 the named bond is still whole, and another has broken. Bare: In HSE06's charge +1 the defect's rebonding has left Ge3 short of a bond, about 4 Å away and 0.8 Å into the Ge from interface 2, Ge(001) under nitrided GeO₂. In charge +1 an unpaired electron is centred there. A carrier on such an atom counts as staying at the defect, but the place given and the model of the images don't follow it there. With the passivant: In HSE06's charge +2 the defect's rebonding has left Ge3 short of a bond, about 4 Å away and 1.1 Å into the Ge from interface 2, Ge(001) under nitrided GeO₂. A carrier on such an atom counts as staying at the defect, but the place given and the model of the images don't follow it there. ", "HSE06": -2.07, "HISS": -2.29, "r²SCAN": -2.27}]}, {"quantity": "the level +2/+1 with the passivant, in eV over the valence edge of Ge", "methods_and_checks": ["Plane-wave PAW DFT, with waves that fade out about a cutoff of 510 eV and end at 561, the one k-point (¼, ¼, ¼) and 0.01 eV of Gaussian smearing. The meta-GGA r²SCAN and the screened hybrid HSE06 each relaxed all the atoms, at a fixed lattice. The learned potential PET-MAD proposed the forms. Each defect is in its lowest held charge, and a group such as OH is whole unless a note says otherwise. A layer's band edges are calculated apart, in the same functional on a k-mesh, and lined up by the potential at its inner atoms. They are the bulk material's, and lack a thin layer's confinement, though a monolayer's are those of the lone sheet. A crystal's have r²SCAN's shift from spin–orbit coupling, which nothing else has, and a glass's lie in the tails of its bands. Against 10 measured activation energies of H₂'s reaction with dangling bonds and of the H's loss, with zero-point terms, HSE06 was 0.35 eV off on average (16% of their size). That missed our marks, but beat predicting no change between like cases. The others' mean misses were: HISS 0.36 eV (17%), r²SCAN 0.39 eV (18%). At the Si and Ge of a channel, its barriers counted from H₂ in the gas were on average 0.33 eV too low (21%), and its energies to free an H atom 0.48 eV too high (18%). Some of the measured barriers count from H₂ dissolved in the oxide, which could move that first error by 0.1 eV (6%) either way. Those are all in Si, SiGe, SiC or SiO₂, and no other material's, passivant's or step's energy was checked. r²SCAN's anharmonic X–H stretches were on average 2.6% from 12 measured ones, some of them on free surfaces. That failed our check, as it did no better between like cases than predicting no change. Against 10 measured levels of dangling bonds at Si and SiC under SiO₂, HSE06 was 0.58 eV off on average (28% of the gap). That failed our check, as it did no better between like cases than predicting no change. On Si its +1/0 levels were on average 0.31 eV too low (28%), and its 0/−1 levels 0.13 eV too high (12%). On SiC those of a C adatom over a second-layer C, which may not be the measured centre, were 2.01 eV too high (62%). Against 46 measured levels of main-group defects in bulk crystals, placed in the middle of such stacks' channels, HSE06 gave a value for 43, and was 0.13 eV off on average (7% of the gap). That missed our marks, but beat predicting no change between like cases. Against 24 measured levels of transition metals placed likewise, HSE06 was 0.18 eV off on average (13% of the gap). That passed our check. Against 9 measured levels in insulators, which are less surely assigned, HSE06 gave a value for 7, and was 0.54 eV off on average (8% of the insulator's calculated gap), mostly too low. That missed our marks, but beat predicting no change between like cases. Against 36 measured valence offsets at insulators, HSE06 was 0.73 eV off on average (36% of their size), mostly too low. That missed our marks, but beat predicting no change between like cases. HSE06's isotropic hyperfine couplings were a median of 22% from 9 measured ones. That missed our marks, but beat predicting no change between like cases."], "members": [{"member": "2 F", "note": "In HSE06 these two charges are never the lowest together. Bare: In HSE06's charge +1 the defect's rebonding has left Ge3 short of a bond, about 4 Å away and 0.8 Å into the Ge from interface 2, Ge(001) under nitrided GeO₂. In charge +1 an unpaired electron is centred there. A carrier on such an atom counts as staying at the defect, but the place given and the model of the images don't follow it there. With the passivant: In HSE06 these atoms have left their sites in the clean stack, by up to 1.5 Å: in charge +2, +1 and −2, Ge6. The energies and levels of such a charge include that rearrangement.", "r²SCAN": 0.29}, {"member": "2 H", "note": "In HSE06 these two charges are never the lowest together. In HSE06's charge +4 the passivant has left the defect's own atoms, and bonds to N106 and O184. In HSE06's charge +3 the passivant has left the defect's own atoms, and bonds to N106 and O184. In HSE06's charge +2 the passivant has left the defect's own atoms, and bonds to N106 and O184. Bare: In HSE06's charge +1 the defect's rebonding has left Ge3 short of a bond, about 4 Å away and 0.8 Å into the Ge from interface 2, Ge(001) under nitrided GeO₂. In charge +1 an unpaired electron is centred there. A carrier on such an atom counts as staying at the defect, but the place given and the model of the images don't follow it there. ", "HSE06": 0.63, "HISS": 0.76, "TASK": 0.16, "r²SCAN": 0.3}, {"member": "NH", "note": "In HSE06 these two charges are never the lowest together. In HSE06's charge 0 the named bond is still whole, and another has broken. Bare: In HSE06's charge +1 the defect's rebonding has left Ge3 short of a bond, about 4 Å away and 0.8 Å into the Ge from interface 2, Ge(001) under nitrided GeO₂. In charge +1 an unpaired electron is centred there. A carrier on such an atom counts as staying at the defect, but the place given and the model of the images don't follow it there. With the passivant: In r²SCAN charge +1 lies 0.33 eV lower, by its relaxation alone, once the defect has moved to a site nearby, which isn't counted here. With the passivant: In HSE06's charge +2 the defect's rebonding has left Ge3 short of a bond, about 4 Å away and 1.1 Å into the Ge from interface 2, Ge(001) under nitrided GeO₂. A carrier on such an atom counts as staying at the defect, but the place given and the model of the images don't follow it there. ", "TASK": 0.01, "r²SCAN": -0.01}, {"member": "O", "note": "In HSE06 these two charges are never the lowest together. In HSE06's charge 0 the named bond is still whole, and another has broken. Bare: In HSE06's charge +1 the defect's rebonding has left Ge3 short of a bond, about 4 Å away and 0.8 Å into the Ge from interface 2, Ge(001) under nitrided GeO₂. In charge +1 an unpaired electron is centred there. A carrier on such an atom counts as staying at the defect, but the place given and the model of the images don't follow it there. With the passivant: In HSE06's charge +2 the defect's rebonding has left Ge3 short of a bond, about 4 Å away and 1.1 Å into the Ge from interface 2, Ge(001) under nitrided GeO₂. A carrier on such an atom counts as staying at the defect, but the place given and the model of the images don't follow it there. ", "r²SCAN": 0.1}]}, {"quantity": "the level +2/0 with the passivant, in eV over the valence edge of Ge", "methods_and_checks": ["Plane-wave PAW DFT, with waves that fade out about a cutoff of 510 eV and end at 561, the one k-point (¼, ¼, ¼) and 0.01 eV of Gaussian smearing. The meta-GGA r²SCAN and the screened hybrid HSE06 each relaxed all the atoms, at a fixed lattice. The learned potential PET-MAD proposed the forms. Each defect is in its lowest held charge, and a group such as OH is whole unless a note says otherwise. A layer's band edges are calculated apart, in the same functional on a k-mesh, and lined up by the potential at its inner atoms. They are the bulk material's, and lack a thin layer's confinement, though a monolayer's are those of the lone sheet. A crystal's have r²SCAN's shift from spin–orbit coupling, which nothing else has, and a glass's lie in the tails of its bands. Against 10 measured activation energies of H₂'s reaction with dangling bonds and of the H's loss, with zero-point terms, HSE06 was 0.35 eV off on average (16% of their size). That missed our marks, but beat predicting no change between like cases. The others' mean misses were: HISS 0.36 eV (17%), r²SCAN 0.39 eV (18%). At the Si and Ge of a channel, its barriers counted from H₂ in the gas were on average 0.33 eV too low (21%), and its energies to free an H atom 0.48 eV too high (18%). Some of the measured barriers count from H₂ dissolved in the oxide, which could move that first error by 0.1 eV (6%) either way. Those are all in Si, SiGe, SiC or SiO₂, and no other material's, passivant's or step's energy was checked. r²SCAN's anharmonic X–H stretches were on average 2.6% from 12 measured ones, some of them on free surfaces. That failed our check, as it did no better between like cases than predicting no change. Against 10 measured levels of dangling bonds at Si and SiC under SiO₂, HSE06 was 0.58 eV off on average (28% of the gap). That failed our check, as it did no better between like cases than predicting no change. On Si its +1/0 levels were on average 0.31 eV too low (28%), and its 0/−1 levels 0.13 eV too high (12%). On SiC those of a C adatom over a second-layer C, which may not be the measured centre, were 2.01 eV too high (62%). Against 46 measured levels of main-group defects in bulk crystals, placed in the middle of such stacks' channels, HSE06 gave a value for 43, and was 0.13 eV off on average (7% of the gap). That missed our marks, but beat predicting no change between like cases. Against 24 measured levels of transition metals placed likewise, HSE06 was 0.18 eV off on average (13% of the gap). That passed our check. Against 9 measured levels in insulators, which are less surely assigned, HSE06 gave a value for 7, and was 0.54 eV off on average (8% of the insulator's calculated gap), mostly too low. That missed our marks, but beat predicting no change between like cases. Against 36 measured valence offsets at insulators, HSE06 was 0.73 eV off on average (36% of their size), mostly too low. That missed our marks, but beat predicting no change between like cases. HSE06's isotropic hyperfine couplings were a median of 22% from 9 measured ones. That missed our marks, but beat predicting no change between like cases."], "members": [{"member": "2 F", "note": "Bare: In HSE06's charge +1 the defect's rebonding has left Ge3 short of a bond, about 4 Å away and 0.8 Å into the Ge from interface 2, Ge(001) under nitrided GeO₂. In charge +1 an unpaired electron is centred there. A carrier on such an atom counts as staying at the defect, but the place given and the model of the images don't follow it there. With the passivant: In HSE06 these atoms have left their sites in the clean stack, by up to 1.5 Å: in charge +2, +1 and −2, Ge6. The energies and levels of such a charge include that rearrangement.", "HISS": -0.28, "TASK": -0.57}, {"member": "2 H", "note": "In HSE06's charge +4 the passivant has left the defect's own atoms, and bonds to N106 and O184. In HSE06's charge +3 the passivant has left the defect's own atoms, and bonds to N106 and O184. In HSE06's charge +2 the passivant has left the defect's own atoms, and bonds to N106 and O184. Bare: In HSE06's charge +1 the defect's rebonding has left Ge3 short of a bond, about 4 Å away and 0.8 Å into the Ge from interface 2, Ge(001) under nitrided GeO₂. In charge +1 an unpaired electron is centred there. A carrier on such an atom counts as staying at the defect, but the place given and the model of the images don't follow it there. ", "HSE06": 0.18, "HISS": 0.32, "TASK": -0.14, "r²SCAN": -0.06}, {"member": "NH", "note": "In HSE06's charge 0 the named bond is still whole, and another has broken. Bare: In HSE06's charge +1 the defect's rebonding has left Ge3 short of a bond, about 4 Å away and 0.8 Å into the Ge from interface 2, Ge(001) under nitrided GeO₂. In charge +1 an unpaired electron is centred there. A carrier on such an atom counts as staying at the defect, but the place given and the model of the images don't follow it there. With the passivant: In r²SCAN charge +1 lies 0.33 eV lower, by its relaxation alone, once the defect has moved to a site nearby, which isn't counted here. With the passivant: In HSE06's charge +2 the defect's rebonding has left Ge3 short of a bond, about 4 Å away and 1.1 Å into the Ge from interface 2, Ge(001) under nitrided GeO₂. A carrier on such an atom counts as staying at the defect, but the place given and the model of the images don't follow it there. ", "r²SCAN": -0.54}, {"member": "O", "note": "In HSE06's charge 0 the named bond is still whole, and another has broken. Bare: In HSE06's charge +1 the defect's rebonding has left Ge3 short of a bond, about 4 Å away and 0.8 Å into the Ge from interface 2, Ge(001) under nitrided GeO₂. In charge +1 an unpaired electron is centred there. A carrier on such an atom counts as staying at the defect, but the place given and the model of the images don't follow it there. With the passivant: In HSE06's charge +2 the defect's rebonding has left Ge3 short of a bond, about 4 Å away and 1.1 Å into the Ge from interface 2, Ge(001) under nitrided GeO₂. A carrier on such an atom counts as staying at the defect, but the place given and the model of the images don't follow it there. "}]}, {"quantity": "the level +1/0 with the passivant, in eV over the valence edge of Ge", "methods_and_checks": ["Plane-wave PAW DFT, with waves that fade out about a cutoff of 510 eV and end at 561, the one k-point (¼, ¼, ¼) and 0.01 eV of Gaussian smearing. The meta-GGA r²SCAN and the screened hybrid HSE06 each relaxed all the atoms, at a fixed lattice. The learned potential PET-MAD proposed the forms. Each defect is in its lowest held charge, and a group such as OH is whole unless a note says otherwise. A layer's band edges are calculated apart, in the same functional on a k-mesh, and lined up by the potential at its inner atoms. They are the bulk material's, and lack a thin layer's confinement, though a monolayer's are those of the lone sheet. A crystal's have r²SCAN's shift from spin–orbit coupling, which nothing else has, and a glass's lie in the tails of its bands. Against 10 measured activation energies of H₂'s reaction with dangling bonds and of the H's loss, with zero-point terms, HSE06 was 0.35 eV off on average (16% of their size). That missed our marks, but beat predicting no change between like cases. The others' mean misses were: HISS 0.36 eV (17%), r²SCAN 0.39 eV (18%). At the Si and Ge of a channel, its barriers counted from H₂ in the gas were on average 0.33 eV too low (21%), and its energies to free an H atom 0.48 eV too high (18%). Some of the measured barriers count from H₂ dissolved in the oxide, which could move that first error by 0.1 eV (6%) either way. Those are all in Si, SiGe, SiC or SiO₂, and no other material's, passivant's or step's energy was checked. r²SCAN's anharmonic X–H stretches were on average 2.6% from 12 measured ones, some of them on free surfaces. That failed our check, as it did no better between like cases than predicting no change. Against 10 measured levels of dangling bonds at Si and SiC under SiO₂, HSE06 was 0.58 eV off on average (28% of the gap). That failed our check, as it did no better between like cases than predicting no change. On Si its +1/0 levels were on average 0.31 eV too low (28%), and its 0/−1 levels 0.13 eV too high (12%). On SiC those of a C adatom over a second-layer C, which may not be the measured centre, were 2.01 eV too high (62%). Against 46 measured levels of main-group defects in bulk crystals, placed in the middle of such stacks' channels, HSE06 gave a value for 43, and was 0.13 eV off on average (7% of the gap). That missed our marks, but beat predicting no change between like cases. Against 24 measured levels of transition metals placed likewise, HSE06 was 0.18 eV off on average (13% of the gap). That passed our check. Against 9 measured levels in insulators, which are less surely assigned, HSE06 gave a value for 7, and was 0.54 eV off on average (8% of the insulator's calculated gap), mostly too low. That missed our marks, but beat predicting no change between like cases. Against 36 measured valence offsets at insulators, HSE06 was 0.73 eV off on average (36% of their size), mostly too low. That missed our marks, but beat predicting no change between like cases. HSE06's isotropic hyperfine couplings were a median of 22% from 9 measured ones. That missed our marks, but beat predicting no change between like cases."], "members": [{"member": "2 F", "note": "In HSE06 these two charges are never the lowest together. Bare: In HSE06's charge +1 the defect's rebonding has left Ge3 short of a bond, about 4 Å away and 0.8 Å into the Ge from interface 2, Ge(001) under nitrided GeO₂. In charge +1 an unpaired electron is centred there. A carrier on such an atom counts as staying at the defect, but the place given and the model of the images don't follow it there. With the passivant: In HSE06 these atoms have left their sites in the clean stack, by up to 1.5 Å: in charge +2, +1 and −2, Ge6. The energies and levels of such a charge include that rearrangement.", "HSE06": -1.01, "HISS": -1.18, "TASK": -1.41, "r²SCAN": -1.12}, {"member": "2 H", "note": "In HSE06 these two charges are never the lowest together. In HSE06's charge +4 the passivant has left the defect's own atoms, and bonds to N106 and O184. In HSE06's charge +3 the passivant has left the defect's own atoms, and bonds to N106 and O184. In HSE06's charge +2 the passivant has left the defect's own atoms, and bonds to N106 and O184. Bare: In HSE06's charge +1 the defect's rebonding has left Ge3 short of a bond, about 4 Å away and 0.8 Å into the Ge from interface 2, Ge(001) under nitrided GeO₂. In charge +1 an unpaired electron is centred there. A carrier on such an atom counts as staying at the defect, but the place given and the model of the images don't follow it there. ", "HSE06": -0.27, "HISS": -0.11, "r²SCAN": -0.42}, {"member": "F", "note": "In HSE06 these two charges are never the lowest together. In HSE06's charge −1 the passivant has left the defect's own atoms, and bonds to Ge7. Bare: In HSE06's charge +1 the defect's rebonding has left Ge3 short of a bond, about 4 Å away and 0.8 Å into the Ge from interface 2, Ge(001) under nitrided GeO₂. In charge +1 an unpaired electron is centred there. A carrier on such an atom counts as staying at the defect, but the place given and the model of the images don't follow it there. ", "HSE06": 0.78, "HISS": 0.98, "TASK": 0.65, "r²SCAN": 0.52}, {"member": "H", "note": "In HSE06 these two charges are never the lowest together. In HSE06's charge +1 the passivant has left the defect's own atoms, and bonds to N106. In HSE06's charge 0 the passivant has left the defect's own atoms, and bonds to O174. In HSE06's charge −1 the passivant has left the defect's own atoms, and bonds to O174. In HSE06's charge 0 and −1 the named bond is still whole, and another has broken. Bare: In HSE06's charge +1 the defect's rebonding has left Ge3 short of a bond, about 4 Å away and 0.8 Å into the Ge from interface 2, Ge(001) under nitrided GeO₂. In charge +1 an unpaired electron is centred there. A carrier on such an atom counts as staying at the defect, but the place given and the model of the images don't follow it there. ", "HSE06": 0.6, "HISS": 0.71, "TASK": 0.29, "r²SCAN": 0.37}, {"member": "NH", "note": "In HSE06 these two charges are never the lowest together. In HSE06's charge 0 the named bond is still whole, and another has broken. Bare: In HSE06's charge +1 the defect's rebonding has left Ge3 short of a bond, about 4 Å away and 0.8 Å into the Ge from interface 2, Ge(001) under nitrided GeO₂. In charge +1 an unpaired electron is centred there. A carrier on such an atom counts as staying at the defect, but the place given and the model of the images don't follow it there. With the passivant: In r²SCAN charge +1 lies 0.33 eV lower, by its relaxation alone, once the defect has moved to a site nearby, which isn't counted here. With the passivant: In HSE06's charge +2 the defect's rebonding has left Ge3 short of a bond, about 4 Å away and 1.1 Å into the Ge from interface 2, Ge(001) under nitrided GeO₂. A carrier on such an atom counts as staying at the defect, but the place given and the model of the images don't follow it there. ", "HSE06": -1.04, "HISS": -1.13, "TASK": -1.34, "r²SCAN": -1.06}, {"member": "O", "note": "In HSE06 these two charges are never the lowest together. In HSE06's charge 0 the named bond is still whole, and another has broken. Bare: In HSE06's charge +1 the defect's rebonding has left Ge3 short of a bond, about 4 Å away and 0.8 Å into the Ge from interface 2, Ge(001) under nitrided GeO₂. In charge +1 an unpaired electron is centred there. A carrier on such an atom counts as staying at the defect, but the place given and the model of the images don't follow it there. With the passivant: In HSE06's charge +2 the defect's rebonding has left Ge3 short of a bond, about 4 Å away and 1.1 Å into the Ge from interface 2, Ge(001) under nitrided GeO₂. A carrier on such an atom counts as staying at the defect, but the place given and the model of the images don't follow it there. ", "HSE06": -1.24, "HISS": -1.3, "TASK": -1.62, "r²SCAN": -1.29}]}, {"quantity": "the level +1/−1 with the passivant, in eV over the valence edge of Ge", "methods_and_checks": ["Plane-wave PAW DFT, with waves that fade out about a cutoff of 510 eV and end at 561, the one k-point (¼, ¼, ¼) and 0.01 eV of Gaussian smearing. The meta-GGA r²SCAN and the screened hybrid HSE06 each relaxed all the atoms, at a fixed lattice. The learned potential PET-MAD proposed the forms. Each defect is in its lowest held charge, and a group such as OH is whole unless a note says otherwise. A layer's band edges are calculated apart, in the same functional on a k-mesh, and lined up by the potential at its inner atoms. They are the bulk material's, and lack a thin layer's confinement, though a monolayer's are those of the lone sheet. A crystal's have r²SCAN's shift from spin–orbit coupling, which nothing else has, and a glass's lie in the tails of its bands. Against 10 measured activation energies of H₂'s reaction with dangling bonds and of the H's loss, with zero-point terms, HSE06 was 0.35 eV off on average (16% of their size). That missed our marks, but beat predicting no change between like cases. The others' mean misses were: HISS 0.36 eV (17%), r²SCAN 0.39 eV (18%). At the Si and Ge of a channel, its barriers counted from H₂ in the gas were on average 0.33 eV too low (21%), and its energies to free an H atom 0.48 eV too high (18%). Some of the measured barriers count from H₂ dissolved in the oxide, which could move that first error by 0.1 eV (6%) either way. Those are all in Si, SiGe, SiC or SiO₂, and no other material's, passivant's or step's energy was checked. r²SCAN's anharmonic X–H stretches were on average 2.6% from 12 measured ones, some of them on free surfaces. That failed our check, as it did no better between like cases than predicting no change. Against 10 measured levels of dangling bonds at Si and SiC under SiO₂, HSE06 was 0.58 eV off on average (28% of the gap). That failed our check, as it did no better between like cases than predicting no change. On Si its +1/0 levels were on average 0.31 eV too low (28%), and its 0/−1 levels 0.13 eV too high (12%). On SiC those of a C adatom over a second-layer C, which may not be the measured centre, were 2.01 eV too high (62%). Against 46 measured levels of main-group defects in bulk crystals, placed in the middle of such stacks' channels, HSE06 gave a value for 43, and was 0.13 eV off on average (7% of the gap). That missed our marks, but beat predicting no change between like cases. Against 24 measured levels of transition metals placed likewise, HSE06 was 0.18 eV off on average (13% of the gap). That passed our check. Against 9 measured levels in insulators, which are less surely assigned, HSE06 gave a value for 7, and was 0.54 eV off on average (8% of the insulator's calculated gap), mostly too low. That missed our marks, but beat predicting no change between like cases. Against 36 measured valence offsets at insulators, HSE06 was 0.73 eV off on average (36% of their size), mostly too low. That missed our marks, but beat predicting no change between like cases. HSE06's isotropic hyperfine couplings were a median of 22% from 9 measured ones. That missed our marks, but beat predicting no change between like cases."], "members": [{"member": "F", "note": "In HSE06's charge −1 the passivant has left the defect's own atoms, and bonds to Ge7. Bare: In HSE06's charge +1 the defect's rebonding has left Ge3 short of a bond, about 4 Å away and 0.8 Å into the Ge from interface 2, Ge(001) under nitrided GeO₂. In charge +1 an unpaired electron is centred there. A carrier on such an atom counts as staying at the defect, but the place given and the model of the images don't follow it there. ", "HSE06": 0.37, "TASK": 0.12, "r²SCAN": 0.16}, {"member": "H", "note": "In HSE06's charge +1 the passivant has left the defect's own atoms, and bonds to N106. In HSE06's charge 0 the passivant has left the defect's own atoms, and bonds to O174. In HSE06's charge −1 the passivant has left the defect's own atoms, and bonds to O174. In HSE06's charge 0 and −1 the named bond is still whole, and another has broken. Bare: In HSE06's charge +1 the defect's rebonding has left Ge3 short of a bond, about 4 Å away and 0.8 Å into the Ge from interface 2, Ge(001) under nitrided GeO₂. In charge +1 an unpaired electron is centred there. A carrier on such an atom counts as staying at the defect, but the place given and the model of the images don't follow it there. ", "HISS": 0.67, "TASK": 0.25, "r²SCAN": 0.25}]}, {"quantity": "the level 0/−1 with the passivant, in eV over the valence edge of Ge", "methods_and_checks": ["Plane-wave PAW DFT, with waves that fade out about a cutoff of 510 eV and end at 561, the one k-point (¼, ¼, ¼) and 0.01 eV of Gaussian smearing. The meta-GGA r²SCAN and the screened hybrid HSE06 each relaxed all the atoms, at a fixed lattice. The learned potential PET-MAD proposed the forms. Each defect is in its lowest held charge, and a group such as OH is whole unless a note says otherwise. A layer's band edges are calculated apart, in the same functional on a k-mesh, and lined up by the potential at its inner atoms. They are the bulk material's, and lack a thin layer's confinement, though a monolayer's are those of the lone sheet. A crystal's have r²SCAN's shift from spin–orbit coupling, which nothing else has, and a glass's lie in the tails of its bands. Against 10 measured activation energies of H₂'s reaction with dangling bonds and of the H's loss, with zero-point terms, HSE06 was 0.35 eV off on average (16% of their size). That missed our marks, but beat predicting no change between like cases. The others' mean misses were: HISS 0.36 eV (17%), r²SCAN 0.39 eV (18%). At the Si and Ge of a channel, its barriers counted from H₂ in the gas were on average 0.33 eV too low (21%), and its energies to free an H atom 0.48 eV too high (18%). Some of the measured barriers count from H₂ dissolved in the oxide, which could move that first error by 0.1 eV (6%) either way. Those are all in Si, SiGe, SiC or SiO₂, and no other material's, passivant's or step's energy was checked. r²SCAN's anharmonic X–H stretches were on average 2.6% from 12 measured ones, some of them on free surfaces. That failed our check, as it did no better between like cases than predicting no change. Against 10 measured levels of dangling bonds at Si and SiC under SiO₂, HSE06 was 0.58 eV off on average (28% of the gap). That failed our check, as it did no better between like cases than predicting no change. On Si its +1/0 levels were on average 0.31 eV too low (28%), and its 0/−1 levels 0.13 eV too high (12%). On SiC those of a C adatom over a second-layer C, which may not be the measured centre, were 2.01 eV too high (62%). Against 46 measured levels of main-group defects in bulk crystals, placed in the middle of such stacks' channels, HSE06 gave a value for 43, and was 0.13 eV off on average (7% of the gap). That missed our marks, but beat predicting no change between like cases. Against 24 measured levels of transition metals placed likewise, HSE06 was 0.18 eV off on average (13% of the gap). That passed our check. Against 9 measured levels in insulators, which are less surely assigned, HSE06 gave a value for 7, and was 0.54 eV off on average (8% of the insulator's calculated gap), mostly too low. That missed our marks, but beat predicting no change between like cases. Against 36 measured valence offsets at insulators, HSE06 was 0.73 eV off on average (36% of their size), mostly too low. That missed our marks, but beat predicting no change between like cases. HSE06's isotropic hyperfine couplings were a median of 22% from 9 measured ones. That missed our marks, but beat predicting no change between like cases."], "members": [{"member": "F", "note": "In HSE06 these two charges are never the lowest together. In HSE06's charge −1 the passivant has left the defect's own atoms, and bonds to Ge7. Bare: In HSE06's charge +1 the defect's rebonding has left Ge3 short of a bond, about 4 Å away and 0.8 Å into the Ge from interface 2, Ge(001) under nitrided GeO₂. In charge +1 an unpaired electron is centred there. A carrier on such an atom counts as staying at the defect, but the place given and the model of the images don't follow it there. ", "HSE06": -0.04, "HISS": 0.08, "r²SCAN": -0.2}, {"member": "H", "note": "In HSE06 these two charges are never the lowest together. In HSE06's charge +1 the passivant has left the defect's own atoms, and bonds to N106. In HSE06's charge 0 the passivant has left the defect's own atoms, and bonds to O174. In HSE06's charge −1 the passivant has left the defect's own atoms, and bonds to O174. In HSE06's charge 0 and −1 the named bond is still whole, and another has broken. Bare: In HSE06's charge +1 the defect's rebonding has left Ge3 short of a bond, about 4 Å away and 0.8 Å into the Ge from interface 2, Ge(001) under nitrided GeO₂. In charge +1 an unpaired electron is centred there. A carrier on such an atom counts as staying at the defect, but the place given and the model of the images don't follow it there. ", "HSE06": 0.35, "HISS": 0.63, "TASK": 0.21, "r²SCAN": 0.13}]}]}